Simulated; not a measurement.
{"formula": "Pa(PO4)F2", "space_group": "Pmmn", "property": "spin–orbit splittings at the band edges", "method": {"name": "r²SCAN with spin–orbit coupling", "program": "dft", "known_error": "In our tests on 11 semiconductors with no atom heavier than tellurium, r²SCAN's split-off energies were typically 5% under the measured ones (in Carrier and Wei, arXiv:cond-mat/0403409), while its gaps are usually too narrow, and its spin splittings have had only one test against measurement (Sakano et al., arXiv:1205.3005)."}, "notes": ["The bands, and so the gap, were made self-consistent with spin–orbit coupling, with no atom moved.", "The crystal has an inversion, which with time reversal keeps every level twofold, so no band's spins are split.", "Coordinates of k are in the reciprocal axes of the conventional cell.", "The remaining notes are on the crystal's structure and ground state.", "Few compounds of Pa have been made, so a missing competing phase is likelier than usual.", "Where empty 5f levels set the gap, that in r²SCAN+rVV10 can be far narrower than a hybrid functional's, and we haven't tested it against measurement.", "With spin–orbit coupling a gap in r²SCAN+rVV10 is usually too narrow, so it needn't be nearer the real one than the gap without."], "caution": "Some of these results are doubtful; see the notes after them.", "values": {"r²SCAN_gap_without_the_coupling_eV": 3.57, "r²SCAN_gap_with_the_coupling_eV": 3.47, "valence_top_at": "Γ", "conduction_bottom_at": "zone-boundary point k = (0, 0, 0.5)", "valence_spin_splitting_meV": 0, "valence_spin_splitting_coefficient_α_eV_Å": 0, "conduction_spin_splitting_meV": 0, "conduction_spin_splitting_coefficient_α_eV_Å": 0}, "structure": {"origin_choice": 2, "cell": {"a": 5.679, "b": 6.871, "c": 7.076}, "sites": [["Pa", "2a", 0.25, 0.25, 0.2501], ["P", "2b", 0.25, 0.75, 0.0894], ["O", "4e", 0.25, 0.5673, 0.2123], ["O", "4f", 0.529, 0.25, 0.0366], ["F", "4f", -0.0006, 0.25, 0.4572]], "relaxed_in": "r²SCAN+rVV10", "starting_structure": "a calculated one from the Alexandria database"}, "ground_state": {"method": "r²SCAN+rVV10", "program": "dft", "energy_above_hull_meV_per_atom": 0, "magnetic_order": "none"}, "notes_on_the_results": {"notes": ["Without the coupling, the valence edge at Γ has three levels within 38 meV. With it, the second pair of levels there lies 30 meV lower than the first, and the third 81 meV lower. The closest fit to one threefold level has a split-off energy of 60 meV. That doesn't count as a value, since without the coupling another level lies only 297 meV beyond them, and may be among those pairs.", "Without the coupling, the conduction edge isn't a threefold level that lies clear of the other bands, so it gets no split-off energy."]}, "run_times": {"this_property": ["r²SCAN single point, 2 runs (16 atoms): 8 s (36 k-points) and 20 s (160 k-points) on 4 vCPUs (Intel Xeon).", "r²SCAN single point with band energies (16 atoms, 36 k-points, bands at 73 k-points): 5 s on 16 vCPUs (AMD EPYC).", "r²SCAN single point with band energies (16 atoms, 36 k-points, bands at 22 k-points): 14 s on 4 vCPUs (Intel Xeon).", "r²SCAN+SOC single point with band energies (16 atoms, 36 k-points, with a search for the band edges over many further k-points): 9 s on 16 vCPUs (AMD EPYC).", "Together these used 6.5 vCPU-minutes."]}}